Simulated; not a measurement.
{"formula": "BaSrIr2", "space_group": "Amm2", "property": "electric field gradients and quadrupole couplings", "method": {"name": "r²SCAN", "program": "dft", "known_error": "These runs use's own PAW data, which differ from the ground state's."}, "notes": ["The gradients are for atoms at rest. Vzz is the tensor's principal value of largest size. A coupling is the size of eQVzz/h, for the isotope's tabulated quadrupole moment Q (Stone, IAEA, INDC(NDS)-0833, 2021). A site's number counts its element's sites in the structure's order.", "Spin–orbit coupling is left out, which can move the gradients at and beside Ir. In our tests it moved some heavy elements' by next to nothing, and Bi's in Bi₂Se₃ by over half."], "caution": "Some of these results are doubtful; see the notes after them.", "structure": {"cell": {"a": 4.562, "b": 4.89, "c": 10.582}, "sites": [["Ba", "2a", 0, 0, 0], ["Sr", "2b", 0.5, 0, 0.2925], ["Ir", "2a", 0, 0, 0.6891], ["Ir", "2b", 0.5, 0, 0.6167]], "relaxed_in": "r²SCAN", "starting_structure": "a calculated one from the Alexandria database"}, "values": {"sites": {"Ba": {"Vzz_1e21_V_per_m2": 3.89, "asymmetry": 0.12, "isotope": "137Ba", "quadrupole_coupling_size_MHz": 22.2, "highest_NQR_line_MHz": 11.1}, "Sr": {"Vzz_1e21_V_per_m2": 4.15, "asymmetry": 0.66, "isotope": "87Sr", "quadrupole_coupling_size_MHz": 30.6, "highest_NQR_line_MHz": 4.91}, "Ir1": {"Vzz_1e21_V_per_m2": -3.82, "asymmetry": 0.94, "Vzz_axis": "along a", "isotope": "191Ir", "quadrupole_coupling_size_MHz": 75.4, "highest_NQR_line_MHz": 42.9}, "Ir2": {"Vzz_1e21_V_per_m2": -9.48, "asymmetry": 0.89, "Vzz_axis": "along c", "isotope": "191Ir", "quadrupole_coupling_size_MHz": 187, "highest_NQR_line_MHz": 105}}}, "ground_state": {"method": "r²SCAN", "program": "dft", "energy_above_hull_meV_per_atom": 36, "magnetic_order": "none"}, "notes_on_the_results": {"notes": ["By Löwdin's projections in the DFT code, Ir1's d orbitals hold 8.02 electrons, and dxy + dx²−y² − (dxz + dyz)/2 − dz² is +0.52, with z along the axis of Vzz; Ir2's d orbitals hold 8.04 electrons, and dxy + dx²−y² − (dxz + dyz)/2 − dz² is −0.33, with z along the axis of Vzz. These counts move charge from anions to cations, so they compare only between sites with like neighbours, and to about 0.03 electron. A positive imbalance makes Vzz more positive, but uneven p orbitals, which aren't counted, often outweigh it.", "The gradient at Ir1 and Ir2 is less sure than the known error says.", "At Ba and Sr, a coarser mesh of k-points may change the gradient by up to a quarter, or by 0.04 × 10²¹ V/m² where it is small.", "Where the asymmetry is near 1, Vzz's sign and axis say little."]}, "run_times": {"this_property": ["r²SCAN single point with electric field gradients (4 atoms, 8,704 k-points): 3.7 min on 4 vCPUs (Intel Xeon).", "r²SCAN single point with electric field gradients on a coarser k-mesh as a check (4 atoms, 3,360 k-points): 3.0 min on 4 vCPUs (Intel Xeon).", "r²SCAN single point (4 atoms, 2,000 k-points): 56 s on 4 vCPUs (AMD EPYC).", "Together these used 30 vCPU-minutes."]}}